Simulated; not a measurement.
{"formula": "NaMn2AcF8", "space_group": "I-4", "property": "relaxed structure and formation energy", "method": {"name": "r²SCAN+U (U = 1.7 eV on Mn)", "program": "dft", "known_error": "On oxides and halides with a U in our tests, it missed measured formation enthalpies by 0.03 eV per atom and volumes by 1% on average."}, "notes": ["A learned potential took the relaxation's first steps, and DFT finished it. No distortion of lower symmetry was looked for, except any that an order of spins or orbitals brings, so the crystal may be unstable against one.", "The values with spin–orbit coupling rest on a further run, with no atom moved and the spins started along c. All the others leave it out.", "The hull is built from a list of measured and predicted phases of these elements, in the same method. Most of those were relaxed by a learned potential and then loosely by DFT, which in a few left the potential's cell as it was.", "The energies of the metals with a U, and of O₂, F₂ and Cl₂, each have a shift that is fitted to measured formation enthalpies.", "In our tests on fluorides of Cr and Co, the method favoured the metal's higher valence by about 0.2 eV per metal atom, which bears on the energy above the hull.", "A label such as Mn1 counts that element's sites, in the structure's order.", "The formation energy is relative to bcc Na, Mn's fitted energy, fcc Ac and F₂'s fitted energy.", "Our list of phases has no other structure of this formula, so none was compared.", "Actinium has no stable isotope, so this crystal is radioactive.", "In our tests on five chlorides and bromides, the gap in r²SCAN with a U was up to 1.5 eV too narrow. We have tested no fluoride, whose gap may be several eV too narrow.", "r²SCAN+U can choose the wrong magnetic order, or give one to a crystal that really has none."], "structure": {"cell": {"a": 5.55, "c": 11.248}, "sites": [["Na", "2a", 0, 0, 0], ["Mn", "2b", 0, 0, 0.5], ["Mn", "2c", 0, 0.5, 0.25], ["Ac", "2d", 0, 0.5, 0.75], ["F", "8g", 0.1996, 0.2383, 0.5982], ["F", "8g", 0.1925, 0.7448, 0.1514]], "relaxed_in": "r²SCAN+U (U = 1.7 eV on Mn)", "before_relaxation": {"source": "a calculated one from the Alexandria database", "space_group": "I-4", "cell": {"a": 5.625, "c": 11.468}, "sites": [["Na", "2a", 0, 0, 0], ["Mn", "2b", 0, 0, 0.5], ["Mn", "2c", 0, 0.5, 0.25], ["Ac", "2d", 0, 0.5, 0.75], ["F", "8g", 0.1928, 0.2438, 0.5969], ["F", "8g", 0.1928, 0.7462, 0.1547]]}}, "values": {"formation_energy_eV_per_atom": -3.437, "energy_above_hull_meV_per_atom": 71, "band_gap_eV": 4.63, "gap_is_direct": false, "least_direct_gap_eV": 4.66, "density_g_per_cm3": 4.91, "volume_Å3_per_atom": 14.43, "magnetic_order": "ferrimagnetic", "kind_of_order_is_decided_in_this_method": true, "net_moment_μB_per_formula_unit": 0.0, "formation_energy_with_spin_orbit_eV_per_atom": -3.436, "band_gap_with_spin_orbit_eV": 4.63, "dimensions_of_bonding": 3, "is_polar": false, "nearest_neighbours_Å": {"Mn–F": 2.05, "Na–F": 2.46, "Ac–F": 2.48}, "neighbours": {"Na": "8 F (4 at 2.46 and 4 at 2.47 Å)", "Mn1": "8 F (4 at 2.05 and 4 at 2.77 Å) [MnF₄ tetrahedron, angles 107 to 115°]", "Mn2": "8 F (4 at 2.05 and 4 at 2.73 Å)", "Ac": "8 F (4 at 2.48 and 4 at 2.50 Å)", "F1": "2 Mn at 2.05 and 2.73 Å, 1 Na at 2.47 Å and 1 Ac at 2.50 Å", "F2": "2 Mn at 2.05 and 2.77 Å, 1 Na at 2.46 Å and 1 Ac at 2.48 Å"}, "shortest_distances_of_other_pairs_Å": {"Na–Mn": 3.92, "Mn–Ac": 3.92, "Na–Ac": 3.95, "Mn–Mn": 3.95}, "lowest_mixture_of_other_formulas": [{"formula": "NaMnF3", "space_group": "Pnma", "share_of_atoms": 0.417, "formation_energy_eV_per_atom": -2.974, "structure_is_from": "the Materials Project"}, {"formula": "AcF3", "space_group": "P6_3cm", "share_of_atoms": 0.333, "formation_energy_eV_per_atom": -4.593, "structure_is_by_analogy": true}, {"formula": "MnF2", "space_group": "P4_2/mnm", "share_of_atoms": 0.25, "formation_energy_eV_per_atom": -2.953, "structure_is_from": "the Materials Project"}], "energy_above_that_mixture_meV_per_atom": 71}, "notes_on_the_results": {"notes": ["Through its 8 F, Na shares edges with 8 Mn and 4 Ac. Through its 8 F, each Mn shares edges with 4 Na, 4 Mn and 4 Ac. Through its 8 F, Ac shares edges with 4 Na and 8 Mn.", "Its opposed Mn moments are equal, as in an antiferromagnet, and it counts as ferrimagnetic only because no symmetry relates their sites.", "Occupations of the d shells' natural orbitals, out of 1 for each spin, with U = 1.7 eV on Mn: Mn1, majority 1.00 × 2, 0.99 × 3 and minority 0.06, 0.05 × 2, 0.02 × 2; Mn2, majority 1.00 × 3, 0.99 × 2 and minority 0.06, 0.05 × 2, 0.02 × 2.", "The band gap is indirect, from the zone-boundary point k = (0, 0, 1) to Γ. Both edges of the gap belong to the spin of the positive moments. The least direct gap within one spin lies at Γ. Here k is in the reciprocal axes of the conventional cell."]}, "run_times": {"relaxation_and_ground_state": ["The learned potential PET-OMat, first guess at the structure, which DFT may not use (12 atoms): 8 s on 4 vCPUs (AMD EPYC).", "r²SCAN+U single point, 7 runs (spin-polarised): from 16 s (12 atoms, 32 k-points, light settings) to 4.5 min (24 atoms, 16 k-points, light settings) on 4 vCPUs (Intel Xeon), summing to 10 min.", "r²SCAN+U single point, 6 runs (spin-polarised): from 24 s (24 atoms, 32 k-points, light settings) to 1.9 min (24 atoms, 128 k-points) on 16 vCPUs (Intel Xeon), summing to 4.6 min.", "r²SCAN+U relaxation (12 atoms, 4×4×4 k-mesh, spin-polarised, 7 steps): 49 s on 16 vCPUs (Intel Xeon).", "r²SCAN+U single point with band energies, 2 runs (12 atoms, 256 k-points, spin-polarised): 30 s (bands at 49 k-points) and 47 s (bands at 6 k-points) on 16 vCPUs (Intel Xeon).", "r²SCAN+U single point with band energies (12 atoms, 32 k-points, bands at 10 k-points, spin-polarised): 48 s on 4 vCPUs (Intel Xeon).", "r²SCAN+U+SOC single point with band energies (12 atoms, 32 k-points, bands at 10 k-points): 2.7 min on 4 vCPUs (Intel Xeon).", "Together these used 2.7 vCPU-hours."]}}